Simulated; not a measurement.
{"formula": "Ti2RhGe2", "space_group": "P4/mbm", "property": "relaxed structure and formation energy", "method": {"name": "r²SCAN", "program": "dft", "known_error": "On alloys and other crystals with few anions or none in our tests, it missed measured formation enthalpies by 0.05 eV per atom and volumes by 1.5% on average. Its competing phases and elements may have used any of our builds. Put on one zero, their energies agreed within 0.13 meV per atom in nine of ten, but about one magnetic run in fifty ended in another state."}, "notes": ["A learned potential took the relaxation's first steps, and DFT finished it. No distortion of lower symmetry was looked for, except any that an order of spins or orbitals brings, so the crystal may be unstable against one.", "The hull is built from a list of measured and predicted phases of these elements, in the same method. Most of those were relaxed by a learned potential and then loosely by DFT, which in a few left the potential's cell as it was.", "In our tests the cohesive energies of 22 transition metals missed by 0.4 eV per atom on average, and a compound carries its elements' errors in proportion.", "The states at the Fermi level are averaged over about 0.1 eV.", "The formation energy is relative to ω-Ti (lower in r²SCAN than its usual form), fcc Rh and diamond Ge.", "Our list of phases has no other structure of this formula, so none was compared."], "values": {"formation_energy_eV_per_atom": -0.716, "energy_above_hull_meV_per_atom": 49, "cohesive_energy_eV_per_atom": 5.23, "band_gap_eV": 0.0, "states_at_fermi_level_per_eV_per_atom": 0.52, "unenhanced_sommerfeld_coefficient_mJ_per_K2_per_mol_of_atoms": 1.23, "density_g_per_cm3": 7.38, "volume_Å3_per_atom": 15.47, "magnetic_order": "none", "dimensions_of_bonding": 3, "is_polar": false, "nearest_neighbours_Å": {"Rh–Ge": 2.43, "Ti–Ge": 2.62}, "neighbours": {"Ti": "6 Ge (2 at 2.62 and 4 at 2.73 Å), 5 Ti (1 at 2.90 and 4 at 3.33 Å) and 4 Rh at 3.06 Å", "Rh": "4 Ge at 2.43 Å and 8 Ti at 3.06 Å [cuboctahedron]", "Ge": "2 Rh at 2.43 Å, 1 Ge at 2.50 Å and 6 Ti (2 at 2.62 and 4 at 2.73 Å)"}, "shortest_distances_of_other_pairs_Å": {"Rh–Rh": 3.91}, "lowest_mixture_of_other_formulas": [{"formula": "TiRhGe", "space_group": "Ima2", "share_of_atoms": 0.6, "formation_energy_eV_per_atom": -0.833, "structure_is_from": "the Materials Project"}, {"formula": "Ti5Ge4", "space_group": "Pnma", "share_of_atoms": 0.36, "formation_energy_eV_per_atom": -0.737, "structure_is_from": "the Materials Project"}, {"formula": "Ge", "share_of_atoms": 0.04}], "energy_above_that_mixture_meV_per_atom": 49}, "structure": {"cell": {"a": 6.293, "c": 3.907}, "sites": [["Ti", "4g", 0.1629, 0.6629, 0], ["Rh", "2b", 0, 0, 0.5], ["Ge", "4h", 0.3596, 0.8596, 0.5]], "relaxed_in": "r²SCAN", "before_relaxation": {"source": "a calculated one from the Alexandria database", "space_group": "P4/mbm", "cell": {"a": 6.35, "c": 3.908}, "sites": [["Ti", "4g", 0.1627, 0.6627, 0], ["Rh", "2b", 0, 0, 0.5], ["Ge", "4h", 0.3595, 0.8595, 0.5]]}}, "notes_on_the_results": {"notes": ["No lower state came from starting with parallel or opposed spins."]}, "run_times": {"relaxation_and_ground_state": ["The learned potential PET-MAD, first guess at the structure, which DFT may not use (10 atoms): 15 s on 4 vCPUs (AMD EPYC).", "r²SCAN single point, 10 runs: from 6 s (10 atoms, 54 k-points, spin-polarised) to 28 s (20 atoms, 96 k-points, spin-polarised, light settings) on 4 vCPUs (AMD EPYC), summing to 2.6 min.", "r²SCAN single point (20 atoms, 96 k-points, spin-polarised, light settings): 16 s on 16 vCPUs (AMD EPYC).", "r²SCAN relaxation (10 atoms, 250 k-points, 4 steps): 8 s on 4 vCPUs (AMD EPYC).", "r²SCAN single point with band energies (10 atoms, 300 k-points, bands at 163 k-points): 9 s on 16 vCPUs (AMD EPYC).", "Together these used 19 vCPU-minutes."]}}